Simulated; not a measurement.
{"formula": "MgRu2Sb", "space_group": "Fm-3m", "property": "Mössbauer parameters", "of": {"nucleus": "99Ru"}, "method": {"name": "r²SCAN", "program": "dft", "known_error": "In our tests its isomer shifts missed 11 measured ones by 0.06 mm/s on average, of a range of 1.9."}, "notes": ["The parameters are for atoms at rest. Velocities are for the γ ray of 89.4 keV.", "The isomer shift is against Ru metal, from the density at the nucleus by a straight line that is fitted to the measured shifts of 11 sites. Four of those are complex ions, which we calculated in salts of our own choice.", "The values leave out spin–orbit coupling."], "values": {"sites": {"Ru": {"isomer_shift_mm_per_s": -0.71, "quadrupole_coupling_mm_per_s": 0}}}, "structure": {"cell": {"a": 6.251}, "sites": [["Mg", "4a", 0, 0, 0], ["Ru", "8c", 0.25, 0.25, 0.25], ["Sb", "4b", 0.5, 0.5, 0.5]], "relaxed_in": "r²SCAN", "starting_structure": "a calculated one from the Materials Project"}, "ground_state": {"method": "r²SCAN", "program": "dft", "energy_above_hull_meV_per_atom": 39, "magnetic_order": "none"}, "notes_on_the_results": {"notes": ["By Löwdin's projections, Ru's d orbitals hold 7.87 electrons. These counts move charge from anions to cations, so they compare only between sites with like neighbours, and to about 0.03 electron."]}, "run_times": {"this_property": ["r²SCAN single point with electric field gradients, 2 runs (4 atoms): 23 s (19×19×19 k-mesh) and 26 s (25×25×25 k-mesh) on 4 vCPUs (Intel Xeon).", "r²SCAN single point (4 atoms, 15×15×15 k-mesh): 18 s on 4 vCPUs (Intel Xeon).", "Together these used 4.5 vCPU-minutes."]}}